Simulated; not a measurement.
{"formula": "Os2Ge3", "space_group": "Pbcn", "property": "electric field gradients and quadrupole couplings", "method": {"name": "r²SCAN", "program": "dft", "known_error": "These runs use's own PAW data, which differ from the ground state's."}, "notes": ["The gradients are for atoms at rest. Vzz is the tensor's principal value of largest size. A coupling is the size of eQVzz/h, for the isotope's tabulated quadrupole moment Q (Stone, IAEA, INDC(NDS)-0833, 2021). A site's number counts its element's sites in the structure's order.", "Spin–orbit coupling is left out, which can move the gradients at and beside Os. In our tests it moved some heavy elements' by next to nothing, and Bi's in Bi₂Se₃ by over half.", "The remaining notes are on the crystal's structure and ground state.", "In an intermetallic compound, boride, carbide or silicide of a transition metal, the gap in r²SCAN can be too wide as well as too narrow.", "With spin–orbit coupling a gap in r²SCAN is usually too narrow, so it needn't be nearer the real one than the gap without."], "caution": "Some of these results are doubtful; see the notes after them.", "values": {"sites": {"Os1": {"Vzz_1e21_V_per_m2": 12.7, "asymmetry": 0.27, "Vzz_axis": "at 45° to its shortest bond (to Ge)", "isotope": "189Os", "quadrupole_coupling_size_MHz": 264, "highest_NQR_line_MHz": 134}, "Os2": {"Vzz_1e21_V_per_m2": -17.4, "asymmetry": 0.81, "Vzz_axis": "along b", "isotope": "189Os", "quadrupole_coupling_size_MHz": 361, "highest_NQR_line_MHz": 199}, "Os3": {"Vzz_1e21_V_per_m2": 6.72, "asymmetry": 0.89, "Vzz_axis": "at 48° to its shortest bond (to Ge)", "isotope": "189Os", "quadrupole_coupling_size_MHz": 140, "highest_NQR_line_MHz": 78.5}, "Ge1": {"Vzz_1e21_V_per_m2": -14.8, "asymmetry": 0.86, "isotope": "73Ge", "quadrupole_coupling_size_MHz": 70.1, "highest_NQR_line_MHz": 11.0}, "Ge2": {"Vzz_1e21_V_per_m2": 21.7, "asymmetry": 0.65, "isotope": "73Ge", "quadrupole_coupling_size_MHz": 103, "highest_NQR_line_MHz": 16.5}, "Ge3": {"Vzz_1e21_V_per_m2": -14.9, "asymmetry": 0.33, "isotope": "73Ge", "quadrupole_coupling_size_MHz": 70.4, "highest_NQR_line_MHz": 11.6}}}, "structure": {"cell": {"a": 11.534, "b": 9.259, "c": 5.772}, "sites": [["Os", "4c", 0, 0.039, 0.25], ["Os", "4c", 0, 0.5755, 0.25], ["Os", "8d", 0.2452, 0.1869, 0.2415], ["Ge", "8d", 0.0737, 0.2119, 0.9563], ["Ge", "8d", 0.1318, 0.3953, 0.4012], ["Ge", "8d", 0.1787, 0.0655, 0.5913]], "relaxed_in": "r²SCAN", "starting_structure": "a calculated one from the Materials Project"}, "ground_state": {"method": "r²SCAN", "program": "dft", "energy_above_hull_meV_per_atom": 0, "magnetic_order": "none"}, "notes_on_the_results": {"notes": ["By Löwdin's projections in the DFT code, Os1's d orbitals hold 7.22 electrons, and dxy + dx²−y² − (dxz + dyz)/2 − dz² is +0.02, with z along the axis of Vzz; Os2's d orbitals hold 7.24 electrons, and dxy + dx²−y² − (dxz + dyz)/2 − dz² is −0.05, with z along the axis of Vzz; Os3's d orbitals hold 7.21 electrons, and dxy + dx²−y² − (dxz + dyz)/2 − dz² is +0.02, with z along the axis of Vzz. These counts move charge from anions to cations, so they compare only between sites with like neighbours, and to about 0.03 electron. A positive imbalance makes Vzz more positive, but uneven p orbitals, which aren't counted, often outweigh it.", "We haven't compared a gradient at Os1, Os2 and Os3 with measurement, so the known error doesn't cover it.", "Where the asymmetry is near 1, Vzz's sign and axis say little.", "The remaining notes are on the crystal's structure and ground state.", "The ground state's band edges weren't searched for again with spin–orbit coupling, so its gap with that may be too wide."]}, "run_times": {"this_property": ["r²SCAN single point with electric field gradients (40 atoms, 60 k-points): 44 s on 4 vCPUs (Intel Xeon).", "r²SCAN single point (40 atoms, 60 k-points): 63 s on 16 vCPUs (Intel Xeon).", "Together these used 20 vCPU-minutes."]}}